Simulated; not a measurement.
{"property": "migration barrier, by several methods", "host": "SiC", "host_structure": "3C", "defect": "interstitial Pt", "charge": 2, "unpaired_electrons": 0, "definition": "The highest point of the lowest path that was found on which the guest can travel without end in at least one direction, counted from the defect's lowest form (a form is a relaxed local minimum), at a fixed charge and spin. As for diffusion in equilibrium, the path needn't pass through that form, though a guest that starts there has to get out of it first. The guest may take a host atom's site while that atom stays beside it (within 3.3 Å for the lowest form, unless the path has a lower one, and about 4.7 Å on the way, or 0.3 Å more in the larger cell). It leaves out the energy to form the defect, and any trapping at others. That path is r²SCAN's, for travel in all three dimensions. A rough first look in r²SCAN tried the charges +2, +1 and 0. This one was taken as the lowest of those over part of the gap. It needn't be the stable one at a given Fermi level.", "in_every_method": "The structures are r²SCAN's, in fixed supercells on the host's r²SCAN lattice, and the other methods' values are at those. A method shares the doubts of those that it builds on. There is no zero-point, thermal or spin–orbit term, and the two functionals have no added dispersion term. The values are for supercells with no spin polarisation, and a state with opposite moments on two parts of the defect can be lower. A charged cell has a uniform background, and no correction, which would nearly cancel in a barrier.", "check_against_measurements": "Only the two functionals were set against measurements of anything like this defect. The search can miss a lower form or path, which no later method would mend, and a measured barrier can include trapping or be along a harder direction.", "methods": [{"method": "r²SCAN", "program": "dft", "how": "Plane-wave PAW DFT, on the host's r²SCAN lattice, with the supercell fixed and all atoms free. Forms were relaxed from many starts and joined by climbing-image elastic bands, in r²SCAN at 420 eV, in 128 sites with one mean-value k-point. The search then went on from its low forms and hops in 250 sites with one mean-value k-point. In all it took 231 relaxations and 192 bands in r²SCAN. r²SCAN's barrier is from single points on the deciding structures, at 520 eV with 2×2×2 k-points. Those runs were made earlier, and aren't among the times below.", "known_error": "It missed 10 loosely measured barriers of interstitials, most in nitrides, by 0.43 eV on average (at worst 1.15 too low).", "barrier_eV": 2.33}, {"method": "HSE06", "program": "dft", "how": "r²SCAN's value, plus the change from r²SCAN to HSE06 in self-consistent single points, in 128 sites at 520 eV with one mean-value k-point.", "known_error": "With its own structures it did about as well as r²SCAN on those.", "doubts": ["Some of these results are doubtful; see the notes after them."], "barrier_eV": 2.11, "notes_on_the_results": {"doubts": ["r²SCAN's value in the smaller cell, where this and the later corrections are taken, differs from the larger cell's by 0.27 eV."]}}, {"method": "RPA+ on r²SCAN's orbitals", "program": "dft", "how": "r²SCAN's value, plus the change from r²SCAN to exact exchange with random-phase correlation and a local short-range correction, evaluated once on r²SCAN's orbitals. That is for the whole cell of 128 sites at 500 eV, without the cores' correlation, at the one k-point (½, ½, 0).", "known_error": "It wasn't checked on this sort of defect, and was no nearer than r²SCAN to other guests' measured barriers. Another k-point moved its change by up to 0.24 eV in a test with a small gap, and by 0.03 or less in four others.", "barrier_eV": 2.02, "each_run_with_its_scf": ["24.4 minutes on 32 vCPUs, with 24 GiB", "25.9 minutes on 32 vCPUs, with 24 GiB"]}, {"method": "RPA+ on HSE06's orbitals", "program": "dft", "how": "HSE06's value, plus the change from HSE06 to exact exchange with random-phase correlation and a local short-range correction, evaluated once on HSE06's orbitals. That is for the whole cell of 128 sites at 500 eV, without the cores' correlation, at the one k-point (½, ½, 0).", "known_error": "It wasn't checked on this sort of defect, and was no nearer than r²SCAN to other guests' measured barriers. Other k-points moved its change by up to 0.05 eV in five hops in Si and Ge.", "barrier_eV": 2.04, "each_run_with_its_scf": ["28.6 minutes on 32 vCPUs, with 39 GiB", "26.0 minutes on 32 vCPUs, with 39 GiB"]}, {"method": "CCSD(T) embedded in RPA+", "program": "dft", "how": "The value in RPA+ on HSE06's orbitals, plus the change when coupled cluster with singles, doubles and perturbative triples replaces it for 48 electrons on and around 1 Pt, 4 C and 7 Si, in the same cell and at the same k-point. It keeps about 8 to 11 virtual natural orbitals for each occupied one, with an MP2 correction for more. The rest of the crystal stays in RPA+.", "known_error": "It wasn't checked on this sort of defect, and was no nearer than r²SCAN to other guests' measured barriers. A larger region or more virtual orbitals moved it by up to 0.03 eV in five simple closed-shell hops.", "doubts": ["Some of these results are doubtful; see the notes after them."], "barrier_eV": 2.0, "each_run_with_its_scf_and_rpa": ["63.0 minutes on 32 vCPUs, with 40 GiB", "57.8 minutes on 32 vCPUs, with 40 GiB"], "notes_on_the_results": {"doubts": ["The region's orbitals weren't clearly set apart from the rest in both structures, so the two regions may not be alike."]}}], "warnings_in_those_runs": {"correlation_precision": "With these settings, the correlated method runs partly below double precision."}, "structures": {"about": "r²SCAN's places in the smaller cell, in Å, of the atoms near the change, at the minimum and then at the saddle, where like atoms are paired by nearness. The saddle needn't lie beside the minimum, so the arrows needn't show a single hop, and an atom's periodic image may be nearer to the guest than the place that is shown. A star marks CCSD(T)'s region.", "unit_cell_ang": [[4.356, 0.0, 0.0], [0.0, 4.356, 0.0], [0.0, 0.0, 4.356]], "supercell_ang": [[0.0, 8.713, 8.713], [8.713, 0.0, 8.713], [8.713, 8.713, 0.0]], "atoms": ["Pt* 0.00 0.00 0.00 → 0.60 -0.76 -0.39", "C* -1.58 1.58 -0.48 → -0.34 1.05 -0.22", "C* -2.15 2.15 0.60 → -1.80 1.81 -0.28", "Si* -1.11 1.11 1.58 → -0.82 0.92 1.41", "Si* -3.29 3.29 1.21 → -2.96 2.99 1.00", "Si* -3.06 0.76 -1.33 → -3.07 0.82 -1.25", "Si* -0.76 3.06 -1.33 → -0.83 3.10 -1.29", "Si* 1.48 1.00 -1.35 → 1.28 1.22 -1.27", "Si* 1.40 -1.40 1.05 → 1.52 -1.52 1.41", "Si* -1.00 -1.48 -1.35 → -1.18 -1.53 -1.41", "C* 2.42 -2.42 -0.11 → 2.38 -2.38 -0.09", "C* 0.29 1.97 -2.40 → 0.22 2.09 -2.47", "C -1.97 4.22 2.15 → -1.92 4.11 2.08", "C -4.22 1.97 2.15 → -4.09 1.93 2.06", "C 0.24 -2.43 -2.30 → 0.19 -2.44 -2.33", "C 2.43 -0.24 -2.30 → 2.37 -0.16 -2.28", "C -1.97 -0.29 -2.40 → -2.01 -0.23 -2.37", "C 0.29 2.04 2.21 → 0.29 2.02 2.28", "Si 1.32 3.06 1.00 → 1.30 3.05 1.02", "C -2.04 -0.29 2.21 → -1.97 -0.26 2.16", "C 2.43 1.98 -0.09 → 2.43 2.02 -0.07", "Si 1.32 -3.50 -1.18 → 1.28 -3.52 -1.19", "C -4.19 4.19 -0.08 → -4.08 4.09 -0.10", "Si 3.50 -1.32 -1.18 → 3.49 -1.26 -1.19", "C -4.12 1.96 -2.26 → -4.13 1.96 -2.27", "C 0.20 4.11 -0.10 → 0.22 4.12 -0.10", "C -4.11 -0.20 -0.10 → -4.12 -0.23 -0.10", "C -1.96 4.12 -2.26 → -1.97 4.17 -2.29", "Si -0.88 3.13 3.25 → -0.85 3.08 3.26", "Si -3.13 0.88 3.25 → -3.06 0.86 3.22", "Si 1.32 -1.32 -3.38 → 1.30 -1.29 -3.39", "C 0.21 -2.42 2.10 → 0.20 -2.46 2.19", "Si -0.85 0.85 -3.42 → -0.87 0.89 -3.43", "C -1.98 -2.43 -0.09 → -2.03 -2.45 -0.08", "C 2.42 -0.21 2.10 → 2.45 -0.19 2.19"]}, "run_times": ["r²SCAN single point, in the DFT code, 3 runs (129 atoms): 10 to 12 s each on 16 vCPUs (AMD EPYC).", "HSE06 single point, in the DFT code, 2 runs (129 atoms): 47 to 50 s each on 16 vCPUs (AMD EPYC).", "RPA+ single point on r²SCAN's orbitals, in the DFT code, 2 runs (129 atoms): 1,466 to 1,557 s each on 32 vCPUs (AMD EPYC).", "RPA+ single point on HSE06's orbitals, in the DFT code, 2 runs (129 atoms): 1,562 to 1,715 s each on 32 vCPUs (AMD EPYC).", "CCSD(T) within RPA+ single point on HSE06's orbitals, in the DFT code, 2 runs (129 atoms): 3,471 to 3,782 s each on 32 vCPUs (AMD EPYC)."]}